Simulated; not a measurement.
{"formula": "Sc5Ir4Si10", "space_group": "P4/mbm", "property": "surface energy and work function", "of": {"face": "(2 1 0)", "terminations": ["Si, with half a plane of Si at 0.41 Å, Si (out of ScSi) at 0.74 Å, ScIr (out of ScIr2) at 1.49 Å, Si at 1.64 Å, Sc (out of ScSi) at 2.10 Å, ScSi at 2.33 Å, half a plane of Si at 2.56 Å and Ir2Si at 3.07 Å beneath it as cut", "Si, with half a plane of Si at 0.41 Å, Si (out of ScSi) at 0.74 Å, Ir (out of ScIr2) at 1.53 Å, Si at 1.64 Å, Sc (out of ScSi) at 2.11 Å, ScSi at 2.33 Å, half a plane of Si at 2.56 Å and Ir2Si at 3.07 Å beneath it as cut"]}, "method": {"name": "r²SCAN on a slab", "program": "dft", "known_error": "In our r²SCAN tests, work functions were 0.2 eV too low on average and up to 0.7 (37 faces of 16 crystals), and five elements' mean surface energies within 21% of measurement; compounds' are untested."}, "notes": ["The surface stress is rough: in our test on one face of a metal, it went from 0.8 to 1.9 N/m with the mesh and the thickness.", "The cut isn't flat, but goes round some atoms.", "The cut breaks 24.8 Sc–Si (2.77 to 3.24 Å), 7.1 Sc–Ir (3.05 to 3.14 Å), 6.2 Si–Si (2.31 to 2.65 Å), 5.3 Ir–Si (2.35 to 2.45 Å) and 3.5 Sc–Sc (3.65 to 3.67 Å) bonds per nm², for the two new faces together.", "The slab's two sides differ, so its energy and stress are their means, and any pair of numbers is in the order of the terminations.", "The slab is bare and stoichiometric. A learned potential (PET-OMat) chose its cut and starting positions, from which r²SCAN relaxed it, with its middle held. A reconstruction may have been missed, and no other thickness was tried.", "The values leave out spin–orbit coupling."], "caution": "Some of these results are doubtful; see the notes after them.", "structure": {"cell": {"a": 12.344, "c": 4.082}, "sites": [["Sc", "2a", 0, 0, 0], ["Sc", "4h", 0.1165, 0.6165, 0.5], ["Sc", "4h", 0.3266, 0.8266, 0.5], ["Ir", "8i", 0.0194, 0.2462, 0], ["Si", "4g", 0.4339, 0.9339, 0], ["Si", "8i", 0.1656, 0.7996, 0], ["Si", "8j", 0.0062, 0.1517, 0.5]], "relaxed_in": "r²SCAN", "starting_structure": "a calculated one from the Materials Project", "slab": {"atoms": 76, "thickness_A": 11.0, "surface_cell": {"a": 4.08, "b": 27.6, "gamma": 90.0}}}, "values": {"mean_surface_energy_J_per_m2": 1.71, "work_function_eV": [4.14, 4.59], "mean_tensile_surface_stress_averaged_over_directions_N_per_m": 1.9, "outer_atoms_move_out_from_slab_middle_A": [{"Si": -0.44}, {"Si": 0.69}]}, "ground_state": {"method": "r²SCAN", "program": "dft", "energy_above_hull_meV_per_atom": 0, "magnetic_order": "none"}, "notes_on_the_results": {"notes": ["The final run, on a finer mesh than the relaxation's, leaves forces of up to 0.08 eV/Å, so the moves are rough.", "Another cut of this face gives 1.76 J/m², as the mean of its two sides."]}, "run_times": {"this_property": ["The learned potential PET-OMat, first guess at the structure, which DFT may not use (38 atoms): 13 s on 4 vCPUs (AMD EPYC).", "The learned potential PET-OMat, screening and relaxations of candidate slabs, 4 runs: from 90 s (at most 112 atoms, 1 face) to 4.5 min (at most 200 atoms, 5 faces) on 16 vCPUs (AMD EPYC), summing to 12 min.", "r²SCAN relaxation in a fixed cell, 6 runs (cell with vacuum): from 72 s (38 atoms, 27 k-points, 7 steps) to 5.6 min (76 atoms, 27 k-points, 8 steps) on 16 vCPUs (AMD EPYC), summing to 20 min.", "r²SCAN single point, 10 runs: from 38 s (38 atoms, 70 k-points, cell with vacuum) to 3.6 min (76 atoms, 28 k-points, cell with vacuum) on 16 vCPUs (AMD EPYC), summing to 18 min.", "Together these used 14 vCPU-hours.", "These runs were for 6 cuts of its faces together."]}}